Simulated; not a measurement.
{"formula": "Li5PaSe5", "space_group": "C2/m", "property": "band gap", "method": {"name": "HSE06, without phonons or spin–orbit coupling, but for the values that name the coupling", "program": "dft", "known_error": "In our three tests on gaps that end in an empty f level, HSE06 without spin–orbit coupling lay 0 to 1.1 eV above the measured optical gap."}, "notes": ["HSE06's band edges were sought on its k-mesh, at points where the ground state's bands lie at or near their edges, and where its own levels pointed to a narrower gap. So a place that symmetry doesn't fix is usually taken from those bands, and is only rough.", "The change that spin–orbit coupling makes to the gap is from HSE06 made self-consistent with it.", "Coordinates of k are in the reciprocal axes of the conventional cell.", "The remaining notes are on the crystal's structure and ground state.", "Few compounds of Pa have been made, so a missing competing phase is likelier than usual."], "values": {"band_gap_eV": 2.44, "gap_type": "indirect, but nearly direct", "valence_top_at": "near k = (0, 0.46, 0.5)", "conduction_bottom_at": "zone-boundary point k = (0.5, 0.5, 0)", "least_direct_gap_eV": 2.46, "least_direct_gap_at": "near k = (0.28, 0.5, −0.13)", "band_gap_with_spin_orbit_eV": 2.21, "gap_type_with_spin_orbit": "direct, or nearly so", "least_direct_gap_with_spin_orbit_eV": 2.21}, "structure": {"cell": {"a": 12.747, "b": 5.543, "c": 7.766, "beta": 109.97}, "sites": [["Li", "2a", 0, 0, 0], ["Li", "4i", 0.3069, 0, 0.1785], ["Li", "4i", 0.3086, 0, 0.6335], ["Pa", "2c", 0, 0, 0.5], ["Se", "2d", 0, 0.5, 0.5], ["Se", "4i", 0.1512, 0, 0.3178], ["Se", "4i", 0.1697, 0, 0.8304]], "relaxed_in": "r²SCAN", "starting_structure": "a calculated one from the Alexandria database"}, "ground_state": {"method": "r²SCAN", "program": "dft", "energy_above_hull_meV_per_atom": 41, "band_gap_eV": 1.66, "band_gap_with_spin_orbit_eV": 1.45, "magnetic_order": "none"}, "run_times": {"this_property": ["HSE06 single point with band energies, 2 runs (11 atoms): 69 s (15 k-points, bands at 4 k-points) and 2.0 min (36 k-points, bands at 7 k-points) on 16 vCPUs (Intel Xeon).", "HSE06+SOC single point with band energies (11 atoms, 15 k-points, bands at 4 k-points): 2.2 min on 16 vCPUs (AMD EPYC).", "Together these used 86 vCPU-minutes."]}}